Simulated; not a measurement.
{"formula": "Sr2NiPt2", "space_group": "Immm", "property": "electric field gradients and quadrupole couplings", "method": {"name": "r²SCAN", "program": "our DFT code", "known_error": "These runs use's own PAW data, which differ from the ground state's."}, "notes": ["The gradients are for atoms at rest. Vzz is the tensor's principal value of largest size. A coupling is the size of eQVzz/h, for the isotope's tabulated quadrupole moment Q (Stone, IAEA, INDC(NDS)-0833, 2021).", "Spin–orbit coupling is left out, which can move the gradients at and beside Pt. In our tests it moved some heavy elements' by next to nothing, and Bi's in Bi₂Se₃ by over half.", "We haven't compared a gradient at Pt with measurement, so the known error doesn't cover it."], "caution": "Some of these results are doubtful; see the notes after them.", "values": {"sites": {"Sr": {"Vzz_1e21_V_per_m2": -6.33, "asymmetry": 0.77, "isotope": "87Sr", "quadrupole_coupling_size_MHz": 46.7, "highest_NQR_line_MHz": 7.4}, "Ni": {"Vzz_1e21_V_per_m2": 2.36, "asymmetry": 0.22, "isotope": "61Ni", "quadrupole_coupling_size_MHz": 9.23, "highest_NQR_line_MHz": 4.65}, "Pt": {"Vzz_1e21_V_per_m2": -28.6, "asymmetry": 0.81, "Vzz_axis": "along b (towards a neighbouring Pt)"}}}, "structure": {"cell": {"a": 4.349, "b": 5.505, "c": 9.273}, "sites": [["Sr", "4i", 0, 0, 0.3059], ["Ni", "2b", 0, 0.5, 0.5], ["Pt", "4g", 0, 0.2458, 0]], "relaxed_in": "r²SCAN", "starting_structure": "a calculated one from the Alexandria database"}, "ground_state": {"method": "r²SCAN", "program": "our DFT code", "energy_above_hull_meV_per_atom": 59, "magnetic_order": "none"}, "notes_on_the_results": {"notes": ["By Löwdin's projections in our DFT code, Pt's d orbitals hold 9.11 electrons, and dxy + dx²−y² − (dxz + dyz)/2 − dz² is +0.11, with z along the axis of Vzz. These counts move charge from anions to cations, so they compare only between sites with like neighbours, and to about 0.03 electron. A positive imbalance makes Vzz more positive, but uneven p orbitals, which aren't counted, often outweigh it.", "The gradient at Pt is what is left of large parts that cancel.", "The gradient at Ni is less sure than the known error says. In our repeats of gradients over 0.3 × 10²¹ V/m² that passed our other checks, our DFT code's and VASP's sizes differed by over a quarter at 17 of 48 sites of Ni, against 4% of the sites of most other elements.", "At Sr and Ni, a coarser mesh of k-points may change the gradient by up to a quarter, or by 0.04 × 10²¹ V/m² where it is small.", "Where the asymmetry is near 1, Vzz's sign and axis say little."]}, "run_times": {"this_property": ["Our DFT code, r²SCAN single point with electric field gradients (5 atoms, 3,645 k-points): 58 s on 4 vCPUs (Intel Xeon).", "Our DFT code, r²SCAN single point with electric field gradients on a coarser k-mesh as a check (5 atoms, 1,944 k-points): 66 s on 4 vCPUs (Intel Xeon).", "Our DFT code, r²SCAN single point (5 atoms, 784 k-points): 21 s on 4 vCPUs (AMD EPYC).", "Together these used 9.7 vCPU-minutes."]}}